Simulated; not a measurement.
{"formula": "PaNbVO6", "space_group": "P-31c", "property": "band gap", "method": {"name": "HSE06, without phonons or spin–orbit coupling, but for the values that name the coupling", "program": "dft", "known_error": "In our tests on seven magnetic oxides of Ti or V, HSE06's gap was 0.9 to 2.2 eV wider than the measured one."}, "notes": ["HSE06's band edges were sought on its k-mesh, at points where the ground state's bands lie at or near their edges, and where its own levels pointed to a narrower gap. So a place that symmetry doesn't fix is usually taken from those bands, and is only rough.", "HSE06 can hold up moments and open a false gap in a compound that is really a metal, as many with one d electron or a mixed valence are.", "That is with the moments along c, and is only an estimate, since a magnet's band edges may be other states in the two methods.", "Coordinates of k are in the reciprocal axes of the conventional cell.", "The remaining notes are on the crystal's structure and ground state.", "Few compounds of Pa have been made, so a missing competing phase is likelier than usual.", "r²SCAN+U can choose the wrong magnetic order, or give one to a crystal that really has none."], "caution": "The crystal's structure or ground state is in some doubt; see the notes after the results.", "structure": {"cell": {"a": 5.281, "c": 9.136}, "sites": [["Pa", "2c", "1/3", "2/3", 0.25], ["Nb", "2b", 0, 0, 0], ["V", "2d", "2/3", "1/3", 0.25], ["O", "12i", 0.0146, 0.3209, 0.6237]], "relaxed_in": "r²SCAN+U (U = 1 eV on V)", "starting_structure": "a calculated one from the Alexandria database"}, "values": {"band_gap_eV": 2.08, "gap_type": "indirect", "valence_top_at": "near k = (0.32, 0.32, 0.27)", "conduction_bottom_at": "M", "least_direct_gap_eV": 2.11, "least_direct_gap_at": "M", "band_gap_with_spin_orbit_eV": 2.04, "sizes_of_the_largest_moments_within_atomic_spheres_μB": {"V": 2.05, "Pa": 0.11}}, "ground_state": {"method": "r²SCAN+U", "program": "dft", "energy_above_hull_meV_per_atom": 94, "band_gap_eV": 1.23, "band_gap_with_spin_orbit_eV": 1.19, "magnetic_order": "antiferromagnetic", "kind_of_order_is_decided_in_this_method": false}, "notes_on_the_results": {"notes": ["The gap with spin–orbit coupling is HSE06's, less the 0.04 eV that the coupling takes from the gap in r²SCAN+U on this structure.", "The remaining notes are on the crystal's structure and ground state.", "The magnetic order is undecided, since the lowest states are too close to rank with confidence.", "The gap depends on the order: in r²SCAN+U and on the same k-points, another state, with a net moment of 3.0 μB per formula unit, has a gap that is 0.10 eV narrower."]}, "run_times": {"this_property": ["HSE06 single point with band energies (18 atoms, 48 k-points, bands at 4 k-points, spin-polarised): 3.6 min on 16 vCPUs (Intel Xeon)."]}}